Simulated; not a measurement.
{"formula": "Na2Rh3O6", "space_group": "C2/m", "property": "orbital make-up of the electronic states", "method": {"name": "r²SCAN, with Löwdin's projections of the states", "program": "our DFT code", "known_error": "In our tests on 61 crystals, our DFT code and VASP agreed within 0.05 eV on a centre and 1 point on a share nine times in ten, but another choice of orbitals often changes a share by 10 to 60% of itself, and typically moves a centre by 0.1 eV, or by 0.3 for an early metal's d and 0.7 for a metal's p."}, "notes": ["Our DFT code projects the states on free atoms' orbitals, made orthogonal by Löwdin's method, and our own script averages over energy, so counts and shares are approximate.", "A shell's centre is the mean energy of the middle 80% of its filled states, over all its element's atoms, and its marks are the means around their 10% and 90% points. Its count includes its share of the bonds, so a formally empty shell has one too.", "What a shell has below the lowest energy that is counted, as in the 2s bands of N, O and F, is left out, so its count can be short.", "Energies are from the Fermi level, and states are counted down to −12 eV. A shell may have gaps between its marks, so its centre is a mean and needn't be a level. Weight in a distant band can pull a mark far out, and the centre too.", "Densities of states are of both spins, and are converged to about 5%, except beside narrow peaks and in dips. Those at the Fermi level are averaged over about 0.1 eV, so beside a steep edge they take in its tail.", "The rest of the states lies in shells that aren't named, such as most elements' outer s, or in no orbital, as between the atoms. Most metals' empty p shells aren't projected on, so their neighbours' counts and shares take in part of that weight.", "The remaining notes are on the crystal's structure and ground state.", "Without a U, r²SCAN can turn an insulating oxide or halide with moments into a metal.", "r²SCAN can give a metal moments that are too large, or that the real one lacks, and can choose the wrong order."], "caution": "The crystal's structure or ground state is in some doubt; see the notes after the results.", "structure": {"cell": {"a": 5.328, "b": 9.208, "c": 5.536, "beta": 108.65}, "sites": [["Na", "4g", 0, 0.1668, 0], ["Rh", "2c", 0, 0, 0.5], ["Rh", "4h", 0, 0.3349, 0.5], ["O", "4i", 0.265, 0, 0.3059], ["O", "8j", 0.2281, 0.1684, 0.6894]], "relaxed_in": "r²SCAN", "starting_structure": "a calculated one from the Alexandria database"}, "values": {"filled_shells": {"Rh 4d": {"electrons_per_atom": 7.2, "centre_eV": -2.62, "lower_mark_eV": -6.3, "upper_mark_eV": -0.3}, "O 2p": {"electrons_per_atom": 4.9, "centre_eV": -4.28, "lower_mark_eV": -6.4, "upper_mark_eV": -1.2}}, "states_at_the_fermi_level_per_eV_per_atom": 0.32, "mean_states_per_eV_per_atom_in_ranges_from_the_fermi_level": {"−1.5 to 0 eV": 0.95, "−0.3 to 0 eV": 0.89, "0 to 0.3 eV": 0.17, "0 to 1.5 eV": 0.061}, "shares_at_the_fermi_level_percent": {"Rh 4d": 63, "O 2p": 35, "the rest": 3}, "states_at_the_fermi_level_per_eV_per_atom_of_its_element": {"Rh 4d": 0.73, "O 2p": 0.2}}, "ground_state": {"method": "r²SCAN", "program": "our DFT code", "energy_above_hull_meV_per_atom": 22, "magnetic_order": "ferromagnetic", "kind_of_order_is_decided_in_this_method": false}, "notes_on_the_results": {"notes": ["Within 1.5 eV of the Fermi level the density of states, per eV and atom and averaged over about 0.1 eV, is highest (1.17) at −0.85 eV. It stays above half of that from −1.38 to −0.03 eV. Within 1.5 eV of the Fermi level it is lowest (0.000) at +1.20 eV.", "The remaining notes are on the crystal's structure and ground state.", "The magnetic order is undecided, since the lowest states are too close to rank with confidence."]}, "run_times": {"this_property": ["Our DFT code, r²SCAN single point with density of states (11 atoms, 448 k-points, 2,925-point k-mesh for the density of states, spin-polarised): 2.5 min on 16 vCPUs (Intel Xeon)."]}}